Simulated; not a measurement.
{"material": "amorphous Al₀.₇B₀.₃O₁.₅ on GaN", "family": "amorphous insulators on GaN and silicon carbide", "design": {"channel": "GaN", "host": "Al", "guest": "B", "share": 0.3, "nitrogen": 0}, "what": "one periodic stack of amorphous Al₀.₇B₀.₃O₁.₅ and GaN(0001), with two interfaces", "formula": "Al38Ga120B16H18N120O90", "method": "Quenched from the melt with the learned potential PET-MAD, and partly relaxed in r²SCAN with the channel's inner planes held. The barriers use this stack's line-up, HSE06 edges for the channel, and dielectric-dependent PBE0 edges for the vibrating glass. The channel is two mirrored halves, whose backs are capped with hydrogen and face each other across a gap.", "check_against_measurements": {"summary": "Barriers for holes were compared with 18 photoemission values from three groups, mostly of simple oxides on GaN. A change of insulator within one group's values was 0.63 eV off, against 1.03 eV for predicting no change, but among the metal oxides alone it was hardly better than predicting no change. Barriers for electrons failed the same check (1.6 eV off, no better than no change), and oxynitrides, the interface's own dipole and the other properties are unchecked.", "properties": {"barrier for holes": {"bar": "missed, with an error in a change of 0.63 eV, where 0.5 was allowed and predicting no change gives 1.03", "least_change_taken_as_resolved": "0.65 eV"}}, "failed": {"barrier for electrons": "an error in a change of 1.63 eV, against a bar of 0.50 and 1.60 for predicting no change"}}, "known_limit": "Against 12 measured cases on GaN and SiC, ten of this method's conduction edges were within about 0.8 eV, as often high as low. MgO's was about 3 eV too low, and that of an oxide of Al and Ti 1.5 eV too high. So a change in the barrier for electrons between insulators was no better than predicting none.", "caveats": ["By our own rule, a cell is partly crystallised if its cations' strongest Bragg peak is over half a perfect crystal's. Glassy ones have 0.15 to 0.4 of it, and some lie between.", "The hybrid's gaps of these glasses can miss those of real films by about 2 eV either way. Silica's is 9.9 eV against a measured 8.9 (Afanas'ev and Stesmans, 2000), and MgO's barriers on GaN are 2.3 eV for holes and 0.1 for electrons, against a measured 1.2 and 2.8 (Supardan and colleagues, 2019)."], "against_photoemission": "This very pair wasn't compared. In the check's Al₂O₃ on GaN, the insulator's conduction edge over the channel's valence edge is 0.13 eV above the median of 3 series of measurements (whose values span 0.8 eV), and the barrier for holes is within 0.1 eV of the median of 2 series of measurements (whose values span 0.8 eV). This design may miss by another amount.", "quench_ps": 13.8, "partly_crystallised": false, "strongest_bragg_peak_of_the_cations": 0.241, "barriers_ev": {"electrons": 2.405, "holes": 2.601}, "r2scan_gap_at_one_k_point_ev": 1.834, "largest_force_left_ev_angstrom": 0.087, "structure_from_learned_potential": {"lattice_angstrom": [[9.567, 5.524, 0.0], [-9.567, 5.524, 0.0], [0.0, 0.0, 47.34]], "sites_fractional": [["Ga", 0.9905, 0.4973, 0.5948], ["Ga", 0.1674, 0.8375, 0.5912], ["Ga", 0.9957, 0.9954, 0.5914], ["Ga", 0.1694, 0.3426, 0.5941], ["Ga", 0.3302, 0.6658, 0.591], ["Ga", 0.3343, 0.1677, 0.5913], ["Ga", 0.4937, 0.4926, 0.5909], ["Ga", 0.6564, 0.8301, 0.5926], ["Ga", 0.4947, 0.9964, 0.5912], ["Ga", 0.6647, 0.3304, 0.5919], ["Ga", 0.83, 0.661, 0.5926], ["Ga", 0.8369, 0.1672, 0.5936], ["N", 0.1605, 0.6646, 0.5806], ["N", 0.3325, 0.0009, 0.5775], ["N", 0.1633, 0.1686, 0.5811], ["N", 0.3313, 0.502, 0.5775], ["N", 0.4954, 0.8321, 0.5774], ["N", 0.4995, 0.3306, 0.5772], ["N", 0.6636, 0.6655, 0.5808], ["N", 0.8276, 0.9962, 0.5798], ["N", 0.6668, 0.1612, 0.5802], ["N", 0.8307, 0.4986, 0.5781], ["N", 0.9957, 0.8298, 0.5784], ["N", 0.9987, 0.3348, 0.5796], ["Ga", 0.1652, 0.6656, 0.5384], ["Ga", 0.3335, 0.0002, 0.537], ["Ga", 0.1666, 0.1679, 0.5385], ["Ga", 0.3327, 0.5, 0.5372], ["Ga", 0.4995, 0.8332, 0.537], ["Ga", 0.5004, 0.333, 0.5371], ["Ga", 0.6665, 0.6666, 0.5383], ["Ga", 0.8322, 0.9998, 0.5381], ["Ga", 0.6671, 0.1661, 0.5383], ["Ga", 0.8336, 0.4999, 0.5377], ["Ga", 0.9992, 0.8325, 0.5375], ["Ga", 0.0001, 0.334, 0.5385], ["N", 0.0, 0.5, 0.5243], ["N", 0.1667, 0.8333, 0.5243], ["N", 0.0, 0.0, 0.5243], ["N", 0.1667, 0.3333, 0.5243], ["N", 0.3333, 0.6667, 0.5243], ["N", 0.3333, 0.1667, 0.5243], ["N", 0.5, 0.5, 0.5243], ["N", 0.6667, 0.8333, 0.5243], ["N", 0.5, 0.0, 0.5243], ["N", 0.6667, 0.3333, 0.5243], ["N", 0.8333, 0.6667, 0.5243], ["N", 0.8333, 0.1667, 0.5243], ["Ga", 0.0, 0.5, 0.483], ["Ga", 0.1667, 0.8333, 0.483], ["Ga", 0.0, 0.0, 0.483], ["Ga", 0.1667, 0.3333, 0.483], ["Ga", 0.3333, 0.6667, 0.483], ["Ga", 0.3333, 0.1667, 0.483], ["Ga", 0.5, 0.5, 0.483], ["Ga", 0.6667, 0.8333, 0.483], ["Ga", 0.5, 0.0, 0.483], ["Ga", 0.6667, 0.3333, 0.483], ["Ga", 0.8333, 0.6667, 0.483], ["Ga", 0.8333, 0.1667, 0.483], ["N", 0.1667, 0.6667, 0.4694], ["N", 0.3333, 1.0, 0.4694], ["N", 0.1667, 0.1667, 0.4694], ["N", 0.3333, 0.5, 0.4694], ["N", 0.5, 0.8333, 0.4694], ["N", 0.5, 0.3333, 0.4694], ["N", 0.6667, 0.6667, 0.4694], ["N", 0.8333, 1.0, 0.4694], ["N", 0.6667, 0.1667, 0.4694], ["N", 0.8333, 0.5, 0.4694], ["N", 0.0, 0.8333, 0.4694], ["N", 1.0, 0.3333, 0.4694], ["Ga", 0.1667, 0.6667, 0.4281], ["Ga", 0.3333, 1.0, 0.4281], ["Ga", 0.1667, 0.1667, 0.4281], ["Ga", 0.3333, 0.5, 0.4281], ["Ga", 0.5, 0.8333, 0.4281], ["Ga", 0.5, 0.3333, 0.4281], ["Ga", 0.6667, 0.6667, 0.4281], ["Ga", 0.8333, 1.0, 0.4281], ["Ga", 0.6667, 0.1667, 0.4281], ["Ga", 0.8333, 0.5, 0.4281], ["Ga", 0.0, 0.8333, 0.4281], ["Ga", 1.0, 0.3333, 0.4281], ["N", 0.0, 0.5, 0.4146], ["N", 0.1667, 0.8333, 0.4146], ["N", 0.0, 0.0, 0.4146], ["N", 0.1667, 0.3333, 0.4146], ["N", 0.3333, 0.6667, 0.4146], ["N", 0.3333, 0.1667, 0.4146], ["N", 0.5, 0.5, 0.4146], ["N", 0.6667, 0.8333, 0.4146], ["N", 0.5, 0.0, 0.4146], ["N", 0.6667, 0.3333, 0.4146], ["N", 0.8333, 0.6667, 0.4146], ["N", 0.8333, 0.1667, 0.4146], ["Ga", 0.0, 0.5, 0.3732], ["Ga", 0.1667, 0.8333, 0.3732], ["Ga", 0.0, 0.0, 0.3732], ["Ga", 0.1667, 0.3333, 0.3732], ["Ga", 0.3333, 0.6667, 0.3732], ["Ga", 0.3333, 0.1667, 0.3732], ["Ga", 0.5, 0.5, 0.3732], ["Ga", 0.6667, 0.8333, 0.3732], ["Ga", 0.5, 0.0, 0.3732], ["Ga", 0.6667, 0.3333, 0.3732], ["Ga", 0.8333, 0.6667, 0.3732], ["Ga", 0.8333, 0.1667, 0.3732], ["N", 0.1667, 0.6667, 0.3597], ["N", 0.3333, 1.0, 0.3597], ["N", 0.1667, 0.1667, 0.3597], ["N", 0.3333, 0.5, 0.3597], ["N", 0.5, 0.8333, 0.3597], ["N", 0.5, 0.3333, 0.3597], ["N", 0.6667, 0.6667, 0.3597], ["N", 0.8333, 1.0, 0.3597], ["N", 0.6667, 0.1667, 0.3597], ["N", 0.8333, 0.5, 0.3597], ["N", 0.0, 0.8333, 0.3597], ["N", 1.0, 0.3333, 0.3597], ["H", 0.3333, 1.0, 0.3382], ["H", 0.1667, 0.1667, 0.3382], ["H", 0.3333, 0.5, 0.3382], ["H", 0.5, 0.8333, 0.3382], ["H", 0.6667, 0.6667, 0.3382], ["H", 0.6667, 0.1667, 0.3382], ["H", 0.8333, 0.5, 0.3382], ["H", 0.0, 0.8333, 0.3382], ["H", 1.0, 0.3333, 0.3382], ["Ga", 0.9976, 0.4986, 0.9997], ["Ga", 0.1713, 0.8417, 0.9996], ["Ga", 0.0068, 0.0047, 0.9998], ["Ga", 0.1719, 0.3336, 0.0017], ["Ga", 0.3268, 0.6659, 0.999], ["Ga", 0.3551, 0.1642, 0.9983], ["Ga", 0.4976, 0.5039, 0.0004], ["Ga", 0.672, 0.8285, 0.0009], ["Ga", 0.5126, 0.9972, 0.9983], ["Ga", 0.6541, 0.3237, 0.0002], ["Ga", 0.8327, 0.6625, 0.9998], ["Ga", 0.8423, 0.1678, 0.0003], ["N", 0.163, 0.6711, 0.0134], ["N", 0.3465, 0.9981, 0.0135], ["N", 0.1797, 0.1666, 0.0121], ["N", 0.3321, 0.5039, 0.0142], ["N", 0.5012, 0.8277, 0.0127], ["N", 0.4982, 0.3403, 0.0149], ["N", 0.6676, 0.6627, 0.0144], ["N", 0.8384, 0.9993, 0.0136], ["N", 0.6741, 0.1657, 0.0131], ["N", 0.8264, 0.4917, 0.0127], ["N", 0.9991, 0.8333, 0.013], ["N", 0.0049, 0.3332, 0.0145], ["Ga", 0.1663, 0.6675, 0.0544], ["Ga", 0.3353, 0.9999, 0.0545], ["Ga", 0.1692, 0.1667, 0.0542], ["Ga", 0.3336, 0.5011, 0.055], ["Ga", 0.4996, 0.8325, 0.0542], ["Ga", 0.4994, 0.3344, 0.0552], ["Ga", 0.6667, 0.6657, 0.055], ["Ga", 0.8342, 0.0001, 0.0548], ["Ga", 0.6676, 0.1664, 0.0544], ["Ga", 0.8322, 0.4986, 0.0542], ["Ga", 0.9997, 0.833, 0.0544], ["Ga", 0.0004, 0.3335, 0.055], ["N", 0.0, 0.5, 0.0684], ["N", 0.1667, 0.8333, 0.0684], ["N", 0.0, 0.0, 0.0684], ["N", 0.1667, 0.3333, 0.0684], ["N", 0.3333, 0.6667, 0.0684], ["N", 0.3333, 0.1667, 0.0684], ["N", 0.5, 0.5, 0.0684], ["N", 0.6667, 0.8333, 0.0684], ["N", 0.5, 0.0, 0.0684], ["N", 0.6667, 0.3333, 0.0684], ["N", 0.8333, 0.6667, 0.0684], ["N", 0.8333, 0.1667, 0.0684], ["Ga", 0.0, 0.5, 0.1097], ["Ga", 0.1667, 0.8333, 0.1097], ["Ga", 0.0, 0.0, 0.1097], ["Ga", 0.1667, 0.3333, 0.1097], ["Ga", 0.3333, 0.6667, 0.1097], ["Ga", 0.3333, 0.1667, 0.1097], ["Ga", 0.5, 0.5, 0.1097], ["Ga", 0.6667, 0.8333, 0.1097], ["Ga", 0.5, 0.0, 0.1097], ["Ga", 0.6667, 0.3333, 0.1097], ["Ga", 0.8333, 0.6667, 0.1097], ["Ga", 0.8333, 0.1667, 0.1097], ["N", 0.1667, 0.6667, 0.1232], ["N", 0.3333, 1.0, 0.1232], ["N", 0.1667, 0.1667, 0.1232], ["N", 0.3333, 0.5, 0.1232], ["N", 0.5, 0.8333, 0.1232], ["N", 0.5, 0.3333, 0.1232], ["N", 0.6667, 0.6667, 0.1232], ["N", 0.8333, 1.0, 0.1232], ["N", 0.6667, 0.1667, 0.1232], ["N", 0.8333, 0.5, 0.1232], ["N", 0.0, 0.8333, 0.1232], ["N", 1.0, 0.3333, 0.1232], ["Ga", 0.1667, 0.6667, 0.1646], ["Ga", 0.3333, 1.0, 0.1646], ["Ga", 0.1667, 0.1667, 0.1646], ["Ga", 0.3333, 0.5, 0.1646], ["Ga", 0.5, 0.8333, 0.1646], ["Ga", 0.5, 0.3333, 0.1646], ["Ga", 0.6667, 0.6667, 0.1646], ["Ga", 0.8333, 1.0, 0.1646], ["Ga", 0.6667, 0.1667, 0.1646], ["Ga", 0.8333, 0.5, 0.1646], ["Ga", 0.0, 0.8333, 0.1646], ["Ga", 1.0, 0.3333, 0.1646], ["N", 0.0, 0.5, 0.1781], ["N", 0.1667, 0.8333, 0.1781], ["N", 0.0, 0.0, 0.1781], ["N", 0.1667, 0.3333, 0.1781], ["N", 0.3333, 0.6667, 0.1781], ["N", 0.3333, 0.1667, 0.1781], ["N", 0.5, 0.5, 0.1781], ["N", 0.6667, 0.8333, 0.1781], ["N", 0.5, 0.0, 0.1781], ["N", 0.6667, 0.3333, 0.1781], ["N", 0.8333, 0.6667, 0.1781], ["N", 0.8333, 0.1667, 0.1781], ["Ga", 0.0, 0.5, 0.2194], ["Ga", 0.1667, 0.8333, 0.2194], ["Ga", 0.0, 0.0, 0.2194], ["Ga", 0.1667, 0.3333, 0.2194], ["Ga", 0.3333, 0.6667, 0.2194], ["Ga", 0.3333, 0.1667, 0.2194], ["Ga", 0.5, 0.5, 0.2194], ["Ga", 0.6667, 0.8333, 0.2194], ["Ga", 0.5, 0.0, 0.2194], ["Ga", 0.6667, 0.3333, 0.2194], ["Ga", 0.8333, 0.6667, 0.2194], ["Ga", 0.8333, 0.1667, 0.2194], ["N", 0.1667, 0.6667, 0.233], ["N", 0.3333, 1.0, 0.233], ["N", 0.1667, 0.1667, 0.233], ["N", 0.3333, 0.5, 0.233], ["N", 0.5, 0.8333, 0.233], ["N", 0.5, 0.3333, 0.233], ["N", 0.6667, 0.6667, 0.233], ["N", 0.8333, 1.0, 0.233], ["N", 0.6667, 0.1667, 0.233], ["N", 0.8333, 0.5, 0.233], ["N", 0.0, 0.8333, 0.233], ["N", 1.0, 0.3333, 0.233], ["H", 0.3333, 1.0, 0.2545], ["H", 0.1667, 0.1667, 0.2545], ["H", 0.3333, 0.5, 0.2545], ["H", 0.5, 0.8333, 0.2545], ["H", 0.6667, 0.6667, 0.2545], ["H", 0.6667, 0.1667, 0.2545], ["H", 0.8333, 0.5, 0.2545], ["H", 0.0, 0.8333, 0.2545], ["H", 1.0, 0.3333, 0.2545], ["O", 0.2219, 0.3457, 0.8653], ["Al", 0.6624, 0.082, 0.7253], ["Al", 0.3376, 0.4105, 0.9354], ["Al", 0.3341, 0.0032, 0.6492], ["O", 0.2635, 0.5094, 0.9192], ["O", 0.1597, 0.2863, 0.7215], ["O", 0.9905, 0.3062, 0.9255], ["Al", 0.5883, 0.6016, 0.7466], ["Al", 0.4466, 0.3108, 0.6521], ["O", 0.3633, 0.6846, 0.6302], ["O", 0.2089, 0.3548, 0.7759], ["O", 0.5433, 0.0787, 0.7018], ["O", 0.522, 0.2233, 0.7793], ["O", 0.8861, 0.5684, 0.7354], ["Al", 0.6447, 0.9131, 0.9399], ["Al", 0.6036, 0.6495, 0.9372], ["Al", 0.7888, 0.9132, 0.7546], ["O", 0.177, 0.3419, 0.9621], ["O", 0.9971, 0.8245, 0.934], ["Al", 0.57, 0.146, 0.943], ["B", 0.8662, 0.2481, 0.9415], ["O", 0.7574, 0.7343, 0.7622], ["Al", 0.3517, 0.5205, 0.6491], ["O", 0.3261, 0.7465, 0.7321], ["O", 0.4662, 0.212, 0.7276], ["O", 0.4594, 0.0897, 0.9156], ["O", 0.5146, 0.3158, 0.8813], ["O", 0.8765, 0.1572, 0.9618], ["Al", 0.8873, 0.6809, 0.7679], ["Al", 0.8702, 0.4188, 0.7592], ["O", 0.7648, 0.0057, 0.9137], ["B", 0.6077, 0.7988, 0.6622], ["B", 0.4668, 0.8287, 0.6393], ["Al", 0.4199, 0.1324, 0.8845], ["O", 0.4004, 0.9953, 0.8599], ["B", 0.0781, 0.9292, 0.9518], ["Al", 0.9847, 0.206, 0.7062], ["O", 0.443, 0.9418, 0.6298], ["O", 0.6942, 0.5736, 0.7155], ["O", 0.7471, 0.8994, 0.6709], ["O", 0.76, 0.7043, 0.9182], ["O", 0.3596, 0.3861, 0.6745], ["O", 0.8249, 0.9304, 0.8712], ["O", 0.7947, 0.0861, 0.7046], ["Al", 0.2901, 0.4327, 0.7034], ["O", 0.5955, 0.4274, 0.8258], ["O", 0.7935, 0.9948, 0.791], ["Al", 0.3283, 0.8137, 0.8707], ["O", 0.9505, 0.4654, 0.6335], ["O", 0.8959, 0.1755, 0.6324], ["O", 0.7586, 0.2357, 0.7479], ["B", 0.7675, 0.8846, 0.8462], ["B", 0.8583, 0.0073, 0.8956], ["Al", 0.1039, 0.4322, 0.7828], ["Al", 0.4598, 0.0279, 0.7943], ["O", 0.4316, 0.4394, 0.6266], ["O", 0.6462, 0.0769, 0.8016], ["B", 0.9425, 0.8455, 0.8236], ["O", 0.4756, 0.5167, 0.9615], ["O", 0.9256, 0.3272, 0.7896], ["Al", 0.4548, 0.8076, 0.7595], ["O", 0.8055, 0.8099, 0.8287], ["B", 0.8222, 0.9688, 0.6979], ["O", 0.9386, 0.1307, 0.7511], ["Al", 0.1269, 0.199, 0.755], ["O", 0.9552, 0.9484, 0.6302], ["O", 0.4952, 0.4787, 0.9131], ["O", 0.8109, 0.6448, 0.9618], ["O", 0.2777, 0.8637, 0.676], ["O", 0.6674, 0.3365, 0.6292], ["O", 0.7499, 0.2535, 0.9373], ["Al", 0.778, 0.4792, 0.6514], ["O", 0.289, 0.9978, 0.806], ["O", 0.6089, 0.8493, 0.6307], ["O", 0.5127, 0.4626, 0.772], ["O", 0.4781, 0.6632, 0.7665], ["O", 0.995, 0.4792, 0.9625], ["O", 0.8468, 0.5226, 0.6863], ["Al", 0.2286, 0.9624, 0.8435], ["O", 0.4065, 0.84, 0.7943], ["O", 0.0, 0.0929, 0.9009], ["O", 0.4047, 0.1486, 0.6775], ["O", 0.3638, 0.6821, 0.8528], ["Al", 0.3803, 0.5037, 0.7865], ["O", 0.4582, 0.5336, 0.7189], ["O", 0.6705, 0.9212, 0.8353], ["O", 0.4213, 0.4996, 0.8227], ["B", 0.8092, 0.5548, 0.7105], ["O", 0.8563, 0.656, 0.6321], ["B", 0.47, 0.1455, 0.7021], ["O", 0.2884, 0.7719, 0.9045], ["Al", 0.0525, 0.1809, 0.9378], ["O", 0.1254, 0.6793, 0.7009], ["Al", 0.6085, 0.4011, 0.7903], ["Al", 0.3451, 0.5129, 0.8577], ["Al", 0.1336, 0.6726, 0.7377], ["Al", 0.3473, 0.6922, 0.9268], ["O", 0.9712, 0.809, 0.797], ["Al", 0.1239, 0.4643, 0.9454], ["Al", 0.9961, 0.8206, 0.644], ["O", 0.0518, 0.9219, 0.8399], ["B", 0.4759, 0.1567, 0.7529], ["B", 0.6946, 0.988, 0.8106], ["O", 0.5599, 0.6565, 0.6646], ["O", 0.6296, 0.9347, 0.7477], ["O", 0.2863, 0.5662, 0.6825], ["O", 0.0113, 0.3375, 0.6836], ["O", 0.2521, 0.0979, 0.8707], ["O", 0.1738, 0.4027, 0.6316], ["O", 0.6853, 0.8126, 0.9628], ["Al", 0.1759, 0.1944, 0.8849], ["O", 0.607, 0.4359, 0.6672], ["O", 0.3584, 0.1569, 0.6293], ["Al", 0.8186, 0.1599, 0.7756], ["O", 0.2395, 0.5626, 0.8016], ["B", 0.857, 0.7245, 0.9377], ["O", 0.2064, 0.779, 0.8411], ["O", 0.4442, 0.0204, 0.7559], ["O", 0.8121, 0.8837, 0.7193], ["O", 0.5604, 0.9909, 0.9592], ["O", 0.1652, 0.8819, 0.629], ["O", 0.1511, 0.064, 0.7632], ["Al", 0.1448, 0.9279, 0.7814], ["Al", 0.2971, 0.7165, 0.8204], ["O", 0.5186, 0.5193, 0.8647], ["O", 0.0615, 0.5045, 0.7534], ["B", 0.5213, 0.4787, 0.8365], ["B", 0.1382, 0.7896, 0.6854], ["O", 0.2792, 0.6482, 0.9613], ["O", 0.0393, 0.8203, 0.679], ["O", 0.2294, 0.2412, 0.9209], ["O", 0.9702, 0.0629, 0.6849], ["B", 0.5154, 0.4314, 0.8881], ["Al", 0.3246, 0.7369, 0.6927], ["Al", 0.8917, 0.0352, 0.6513], ["O", 0.5161, 0.2147, 0.9713], ["Al", 0.5611, 0.5332, 0.6888], ["O", 0.4914, 0.8286, 0.6701], ["O", 0.1909, 0.9414, 0.9659], ["O", 0.0355, 0.029, 0.9589], ["Al", 0.0089, 0.3565, 0.6481], ["O", 0.5246, 0.7504, 0.923], ["O", 0.7905, 0.4947, 0.7815], ["O", 0.0897, 0.7754, 0.7591]]}, "structure_after_r2scan": {"lattice_angstrom": [[9.567, 5.524, 0.0], [-9.567, 5.524, 0.0], [0.0, 0.0, 47.34]], "sites_fractional": [["Ga", 0.9888, 0.4964, 0.595], ["Ga", 0.1673, 0.8387, 0.5916], ["Ga", 0.9954, 0.9971, 0.592], ["Ga", 0.169, 0.344, 0.5944], ["Ga", 0.3306, 0.6673, 0.5913], ["Ga", 0.3333, 0.1681, 0.5911], ["Ga", 0.4943, 0.4946, 0.5902], ["Ga", 0.6571, 0.8323, 0.593], ["Ga", 0.4947, 0.9975, 0.5914], ["Ga", 0.6621, 0.3314, 0.5917], ["Ga", 0.8303, 0.6628, 0.5927], ["Ga", 0.8375, 0.1678, 0.5943], ["N", 0.1597, 0.665, 0.5811], ["N", 0.3324, 0.0011, 0.5775], ["N", 0.1625, 0.1697, 0.5811], ["N", 0.3305, 0.5031, 0.5776], ["N", 0.496, 0.8335, 0.5776], ["N", 0.4979, 0.3312, 0.5768], ["N", 0.6645, 0.668, 0.5807], ["N", 0.828, 0.9976, 0.5801], ["N", 0.6675, 0.1633, 0.5808], ["N", 0.8297, 0.4991, 0.5784], ["N", 0.996, 0.8318, 0.5787], ["N", 0.9982, 0.3353, 0.5799], ["Ga", 0.165, 0.6657, 0.5386], ["Ga", 0.3335, 0.0002, 0.537], ["Ga", 0.1663, 0.168, 0.5385], ["Ga", 0.3323, 0.5, 0.5372], ["Ga", 0.4996, 0.8333, 0.5371], ["Ga", 0.5001, 0.3329, 0.5368], ["Ga", 0.6668, 0.6672, 0.5383], ["Ga", 0.8322, 0.0, 0.5382], ["Ga", 0.6673, 0.1662, 0.5385], ["Ga", 0.8335, 0.5, 0.5378], ["Ga", 0.9993, 0.8329, 0.5377], ["Ga", 0.0, 0.334, 0.5386], ["N", 0.0, 0.5, 0.5243], ["N", 0.1667, 0.8333, 0.5243], ["N", 0.0, 0.0, 0.5243], ["N", 0.1667, 0.3333, 0.5243], ["N", 0.3333, 0.6667, 0.5243], ["N", 0.3333, 0.1667, 0.5243], ["N", 0.5, 0.5, 0.5243], ["N", 0.6667, 0.8333, 0.5243], ["N", 0.5, 0.0, 0.5243], ["N", 0.6667, 0.3333, 0.5243], ["N", 0.8333, 0.6667, 0.5243], ["N", 0.8333, 0.1667, 0.5243], ["Ga", 0.0, 0.5, 0.483], ["Ga", 0.1667, 0.8333, 0.483], ["Ga", 0.0, 0.0, 0.483], ["Ga", 0.1667, 0.3333, 0.483], ["Ga", 0.3333, 0.6667, 0.483], ["Ga", 0.3333, 0.1667, 0.483], ["Ga", 0.5, 0.5, 0.483], ["Ga", 0.6667, 0.8333, 0.483], ["Ga", 0.5, 0.0, 0.483], ["Ga", 0.6667, 0.3333, 0.483], ["Ga", 0.8333, 0.6667, 0.483], ["Ga", 0.8333, 0.1667, 0.483], ["N", 0.1667, 0.6667, 0.4694], ["N", 0.3333, 1.0, 0.4694], ["N", 0.1667, 0.1667, 0.4694], ["N", 0.3333, 0.5, 0.4694], ["N", 0.5, 0.8333, 0.4694], ["N", 0.5, 0.3333, 0.4694], ["N", 0.6667, 0.6667, 0.4694], ["N", 0.8333, 1.0, 0.4694], ["N", 0.6667, 0.1667, 0.4694], ["N", 0.8333, 0.5, 0.4694], ["N", 0.0, 0.8333, 0.4694], ["N", 1.0, 0.3333, 0.4694], ["Ga", 0.1667, 0.6667, 0.4281], ["Ga", 0.3333, 1.0, 0.4281], ["Ga", 0.1667, 0.1667, 0.4281], ["Ga", 0.3333, 0.5, 0.4281], ["Ga", 0.5, 0.8333, 0.4281], ["Ga", 0.5, 0.3333, 0.4281], ["Ga", 0.6667, 0.6667, 0.4281], ["Ga", 0.8333, 1.0, 0.4281], ["Ga", 0.6667, 0.1667, 0.4281], ["Ga", 0.8333, 0.5, 0.4281], ["Ga", 0.0, 0.8333, 0.4281], ["Ga", 1.0, 0.3333, 0.4281], ["N", 0.0, 0.5, 0.4146], ["N", 0.1667, 0.8333, 0.4146], ["N", 0.0, 0.0, 0.4146], ["N", 0.1667, 0.3333, 0.4146], ["N", 0.3333, 0.6667, 0.4146], ["N", 0.3333, 0.1667, 0.4146], ["N", 0.5, 0.5, 0.4146], ["N", 0.6667, 0.8333, 0.4146], ["N", 0.5, 0.0, 0.4146], ["N", 0.6667, 0.3333, 0.4146], ["N", 0.8333, 0.6667, 0.4146], ["N", 0.8333, 0.1667, 0.4146], ["Ga", 0.0, 0.5, 0.3732], ["Ga", 0.1667, 0.8333, 0.3732], ["Ga", 0.0, 0.0, 0.3732], ["Ga", 0.1667, 0.3333, 0.3732], ["Ga", 0.3333, 0.6667, 0.3732], ["Ga", 0.3333, 0.1667, 0.3732], ["Ga", 0.5, 0.5, 0.3732], ["Ga", 0.6667, 0.8333, 0.3732], ["Ga", 0.5, 0.0, 0.3732], ["Ga", 0.6667, 0.3333, 0.3732], ["Ga", 0.8333, 0.6667, 0.3732], ["Ga", 0.8333, 0.1667, 0.3732], ["N", 0.1667, 0.6667, 0.3597], ["N", 0.3333, 1.0, 0.3597], ["N", 0.1667, 0.1667, 0.3597], ["N", 0.3333, 0.5, 0.3597], ["N", 0.5, 0.8333, 0.3597], ["N", 0.5, 0.3333, 0.3597], ["N", 0.6667, 0.6667, 0.3597], ["N", 0.8333, 1.0, 0.3597], ["N", 0.6667, 0.1667, 0.3597], ["N", 0.8333, 0.5, 0.3597], ["N", 0.0, 0.8333, 0.3597], ["N", 1.0, 0.3333, 0.3597], ["H", 0.3333, 1.0, 0.3382], ["H", 0.1667, 0.1667, 0.3382], ["H", 0.3333, 0.5, 0.3382], ["H", 0.5, 0.8333, 0.3382], ["H", 0.6667, 0.6667, 0.3382], ["H", 0.6667, 0.1667, 0.3382], ["H", 0.8333, 0.5, 0.3382], ["H", 0.0, 0.8333, 0.3382], ["H", 1.0, 0.3333, 0.3382], ["Ga", 0.9994, 0.4999, 0.9998], ["Ga", 0.1746, 0.8447, 0.0002], ["Ga", 0.0057, 0.0055, 0.0002], ["Ga", 0.1727, 0.3345, 0.0019], ["Ga", 0.3282, 0.6668, 0.9991], ["Ga", 0.3522, 0.1606, 0.9977], ["Ga", 0.4974, 0.5035, 0.0009], ["Ga", 0.6728, 0.8299, 0.0016], ["Ga", 0.5145, 0.9985, 0.9985], ["Ga", 0.6534, 0.323, 0.0002], ["Ga", 0.8295, 0.6609, 0.9996], ["Ga", 0.8437, 0.1695, 0.0005], ["N", 0.1647, 0.6726, 0.0133], ["N", 0.3491, 0.9992, 0.0141], ["N", 0.1788, 0.1666, 0.0122], ["N", 0.3326, 0.5047, 0.0143], ["N", 0.5022, 0.8285, 0.0127], ["N", 0.4968, 0.3383, 0.0147], ["N", 0.6674, 0.6631, 0.0147], ["N", 0.839, 0.0011, 0.0139], ["N", 0.6755, 0.1667, 0.0132], ["N", 0.827, 0.4924, 0.0123], ["N", 0.9986, 0.8325, 0.0123], ["N", 0.0062, 0.3349, 0.0146], ["Ga", 0.1665, 0.6677, 0.0544], ["Ga", 0.3359, 0.0004, 0.0548], ["Ga", 0.1694, 0.1669, 0.0541], ["Ga", 0.3335, 0.5012, 0.055], ["Ga", 0.4995, 0.8326, 0.0542], ["Ga", 0.499, 0.3341, 0.0551], ["Ga", 0.6666, 0.6657, 0.0552], ["Ga", 0.8343, 0.0005, 0.055], ["Ga", 0.6677, 0.1664, 0.0545], ["Ga", 0.8321, 0.4986, 0.0541], ["Ga", 0.9993, 0.8328, 0.0542], ["Ga", 0.0006, 0.3337, 0.0551], ["N", 0.0, 0.5, 0.0684], ["N", 0.1667, 0.8333, 0.0684], ["N", 0.0, 0.0, 0.0684], ["N", 0.1667, 0.3333, 0.0684], ["N", 0.3333, 0.6667, 0.0684], ["N", 0.3333, 0.1667, 0.0684], ["N", 0.5, 0.5, 0.0684], ["N", 0.6667, 0.8333, 0.0684], ["N", 0.5, 0.0, 0.0684], ["N", 0.6667, 0.3333, 0.0684], ["N", 0.8333, 0.6667, 0.0684], ["N", 0.8333, 0.1667, 0.0684], ["Ga", 0.0, 0.5, 0.1097], ["Ga", 0.1667, 0.8333, 0.1097], ["Ga", 0.0, 0.0, 0.1097], ["Ga", 0.1667, 0.3333, 0.1097], ["Ga", 0.3333, 0.6667, 0.1097], ["Ga", 0.3333, 0.1667, 0.1097], ["Ga", 0.5, 0.5, 0.1097], ["Ga", 0.6667, 0.8333, 0.1097], ["Ga", 0.5, 0.0, 0.1097], ["Ga", 0.6667, 0.3333, 0.1097], ["Ga", 0.8333, 0.6667, 0.1097], ["Ga", 0.8333, 0.1667, 0.1097], ["N", 0.1667, 0.6667, 0.1232], ["N", 0.3333, 1.0, 0.1232], ["N", 0.1667, 0.1667, 0.1232], ["N", 0.3333, 0.5, 0.1232], ["N", 0.5, 0.8333, 0.1232], ["N", 0.5, 0.3333, 0.1232], ["N", 0.6667, 0.6667, 0.1232], ["N", 0.8333, 1.0, 0.1232], ["N", 0.6667, 0.1667, 0.1232], ["N", 0.8333, 0.5, 0.1232], ["N", 0.0, 0.8333, 0.1232], ["N", 1.0, 0.3333, 0.1232], ["Ga", 0.1667, 0.6667, 0.1646], ["Ga", 0.3333, 1.0, 0.1646], ["Ga", 0.1667, 0.1667, 0.1646], ["Ga", 0.3333, 0.5, 0.1646], ["Ga", 0.5, 0.8333, 0.1646], ["Ga", 0.5, 0.3333, 0.1646], ["Ga", 0.6667, 0.6667, 0.1646], ["Ga", 0.8333, 1.0, 0.1646], ["Ga", 0.6667, 0.1667, 0.1646], ["Ga", 0.8333, 0.5, 0.1646], ["Ga", 0.0, 0.8333, 0.1646], ["Ga", 1.0, 0.3333, 0.1646], ["N", 0.0, 0.5, 0.1781], ["N", 0.1667, 0.8333, 0.1781], ["N", 0.0, 0.0, 0.1781], ["N", 0.1667, 0.3333, 0.1781], ["N", 0.3333, 0.6667, 0.1781], ["N", 0.3333, 0.1667, 0.1781], ["N", 0.5, 0.5, 0.1781], ["N", 0.6667, 0.8333, 0.1781], ["N", 0.5, 0.0, 0.1781], ["N", 0.6667, 0.3333, 0.1781], ["N", 0.8333, 0.6667, 0.1781], ["N", 0.8333, 0.1667, 0.1781], ["Ga", 0.0, 0.5, 0.2194], ["Ga", 0.1667, 0.8333, 0.2194], ["Ga", 0.0, 0.0, 0.2194], ["Ga", 0.1667, 0.3333, 0.2194], ["Ga", 0.3333, 0.6667, 0.2194], ["Ga", 0.3333, 0.1667, 0.2194], ["Ga", 0.5, 0.5, 0.2194], ["Ga", 0.6667, 0.8333, 0.2194], ["Ga", 0.5, 0.0, 0.2194], ["Ga", 0.6667, 0.3333, 0.2194], ["Ga", 0.8333, 0.6667, 0.2194], ["Ga", 0.8333, 0.1667, 0.2194], ["N", 0.1667, 0.6667, 0.233], ["N", 0.3333, 1.0, 0.233], ["N", 0.1667, 0.1667, 0.233], ["N", 0.3333, 0.5, 0.233], ["N", 0.5, 0.8333, 0.233], ["N", 0.5, 0.3333, 0.233], ["N", 0.6667, 0.6667, 0.233], ["N", 0.8333, 1.0, 0.233], ["N", 0.6667, 0.1667, 0.233], ["N", 0.8333, 0.5, 0.233], ["N", 0.0, 0.8333, 0.233], ["N", 1.0, 0.3333, 0.233], ["H", 0.3333, 1.0, 0.2545], ["H", 0.1667, 0.1667, 0.2545], ["H", 0.3333, 0.5, 0.2545], ["H", 0.5, 0.8333, 0.2545], ["H", 0.6667, 0.6667, 0.2545], ["H", 0.6667, 0.1667, 0.2545], ["H", 0.8333, 0.5, 0.2545], ["H", 0.0, 0.8333, 0.2545], ["H", 1.0, 0.3333, 0.2545], ["O", 0.2266, 0.3489, 0.8657], ["Al", 0.6592, 0.0824, 0.726], ["Al", 0.3474, 0.4158, 0.9354], ["Al", 0.3378, 0.0098, 0.6493], ["O", 0.2722, 0.513, 0.9191], ["O", 0.1762, 0.2897, 0.7195], ["O", 0.9967, 0.3098, 0.9256], ["Al", 0.5856, 0.593, 0.7464], ["Al", 0.4671, 0.3207, 0.6496], ["O", 0.3686, 0.6888, 0.6302], ["O", 0.2184, 0.3637, 0.7755], ["O", 0.5503, 0.0882, 0.7013], ["O", 0.5238, 0.2272, 0.7789], ["O", 0.891, 0.5737, 0.7352], ["Al", 0.6528, 0.9159, 0.9401], ["Al", 0.6201, 0.654, 0.9392], ["Al", 0.7591, 0.8879, 0.7554], ["O", 0.1829, 0.3453, 0.9622], ["O", 0.0049, 0.8137, 0.9401], ["Al", 0.576, 0.1477, 0.943], ["B", 0.8731, 0.2523, 0.9418], ["O", 0.7499, 0.7244, 0.7629], ["Al", 0.3562, 0.5242, 0.6487], ["O", 0.3209, 0.7444, 0.7316], ["O", 0.4718, 0.2209, 0.7269], ["O", 0.4681, 0.0936, 0.9151], ["O", 0.5205, 0.3188, 0.881], ["O", 0.8848, 0.1632, 0.9622], ["Al", 0.8902, 0.6843, 0.7677], ["Al", 0.8722, 0.4216, 0.7595], ["O", 0.7709, 0.009, 0.9137], ["B", 0.6122, 0.8052, 0.6629], ["B", 0.471, 0.8336, 0.6396], ["Al", 0.4261, 0.1353, 0.8842], ["O", 0.406, 0.9987, 0.8597], ["B", 0.0854, 0.9358, 0.9538], ["Al", 0.9904, 0.2164, 0.7086], ["O", 0.4461, 0.946, 0.6302], ["O", 0.6962, 0.5745, 0.7157], ["O", 0.7494, 0.9042, 0.673], ["O", 0.7766, 0.7236, 0.9181], ["O", 0.3719, 0.3964, 0.6737], ["O", 0.8319, 0.9456, 0.8698], ["O", 0.7972, 0.0903, 0.7068], ["Al", 0.2971, 0.4381, 0.7021], ["O", 0.6006, 0.434, 0.826], ["O", 0.7982, 0.0027, 0.7873], ["Al", 0.3329, 0.8172, 0.8706], ["O", 0.9396, 0.4577, 0.6337], ["O", 0.8967, 0.1769, 0.6334], ["O", 0.7582, 0.2391, 0.7481], ["B", 0.7764, 0.8972, 0.8448], ["B", 0.865, 0.0143, 0.8953], ["Al", 0.1078, 0.4356, 0.7818], ["Al", 0.4621, 0.0314, 0.793], ["O", 0.4399, 0.4477, 0.6262], ["O", 0.6467, 0.0802, 0.7999], ["B", 0.9487, 0.8529, 0.8228], ["O", 0.4805, 0.5204, 0.9621], ["O", 0.9295, 0.3362, 0.7901], ["Al", 0.4468, 0.8012, 0.759], ["O", 0.8121, 0.8181, 0.8281], ["B", 0.8293, 0.9792, 0.7001], ["O", 0.9685, 0.1829, 0.7492], ["Al", 0.1434, 0.2127, 0.7536], ["O", 0.9571, 0.953, 0.6312], ["O", 0.5088, 0.4815, 0.914], ["O", 0.7891, 0.6387, 0.9613], ["O", 0.2812, 0.8729, 0.6766], ["O", 0.651, 0.344, 0.6292], ["O", 0.756, 0.2572, 0.938], ["Al", 0.7816, 0.4835, 0.6514], ["O", 0.2925, 0.0018, 0.8053], ["O", 0.6147, 0.8567, 0.6314], ["O", 0.5114, 0.4603, 0.7724], ["O", 0.4818, 0.6653, 0.7667], ["O", 0.0014, 0.4813, 0.9625], ["O", 0.8526, 0.5276, 0.6862], ["Al", 0.2341, 0.967, 0.843], ["O", 0.4057, 0.8422, 0.7934], ["O", 0.0069, 0.0964, 0.9011], ["O", 0.4143, 0.1585, 0.6765], ["O", 0.3663, 0.6855, 0.8524], ["Al", 0.3839, 0.5084, 0.787], ["O", 0.4619, 0.5395, 0.7187], ["O", 0.6817, 0.9336, 0.833], ["O", 0.4252, 0.505, 0.8231], ["B", 0.8123, 0.5579, 0.7103], ["O", 0.8603, 0.6598, 0.6322], ["B", 0.4775, 0.1552, 0.7013], ["O", 0.2997, 0.776, 0.9046], ["Al", 0.0594, 0.1856, 0.938], ["O", 0.1263, 0.6828, 0.6996], ["Al", 0.612, 0.4042, 0.7905], ["Al", 0.3478, 0.5167, 0.8578], ["Al", 0.1273, 0.6727, 0.7365], ["Al", 0.3575, 0.6956, 0.9269], ["O", 0.9744, 0.8135, 0.7963], ["Al", 0.1316, 0.4687, 0.9453], ["Al", 0.9983, 0.825, 0.6443], ["O", 0.0586, 0.93, 0.8389], ["B", 0.479, 0.1636, 0.7522], ["B", 0.6995, 0.9967, 0.808], ["O", 0.5657, 0.6636, 0.6649], ["O", 0.6178, 0.9255, 0.7463], ["O", 0.2892, 0.5702, 0.6818], ["O", 0.0119, 0.3421, 0.6846], ["O", 0.2574, 0.1004, 0.8709], ["O", 0.1745, 0.4062, 0.6319], ["O", 0.6958, 0.8203, 0.9637], ["Al", 0.1823, 0.1981, 0.8852], ["O", 0.6166, 0.4446, 0.6682], ["O", 0.3591, 0.1603, 0.6289], ["Al", 0.8376, 0.1744, 0.7732], ["O", 0.2411, 0.5663, 0.8013], ["B", 0.861, 0.7272, 0.9388], ["O", 0.2099, 0.7837, 0.8413], ["O", 0.4461, 0.0268, 0.7547], ["O", 0.8251, 0.8974, 0.7222], ["O", 0.5669, 0.9929, 0.9593], ["O", 0.1671, 0.884, 0.6294], ["O", 0.1545, 0.0719, 0.7635], ["Al", 0.1482, 0.9335, 0.7805], ["Al", 0.2979, 0.7199, 0.82], ["O", 0.5215, 0.5222, 0.8652], ["O", 0.0628, 0.5082, 0.753], ["B", 0.5254, 0.484, 0.8368], ["B", 0.1407, 0.7969, 0.6851], ["O", 0.2842, 0.65, 0.9612], ["O", 0.0414, 0.828, 0.6793], ["O", 0.2374, 0.2457, 0.921], ["O", 0.9725, 0.0703, 0.6865], ["B", 0.5228, 0.4347, 0.8884], ["Al", 0.324, 0.7394, 0.6922], ["Al", 0.8936, 0.0382, 0.6529], ["O", 0.5189, 0.2135, 0.9712], ["Al", 0.5631, 0.5371, 0.6885], ["O", 0.4929, 0.8327, 0.6705], ["O", 0.2039, 0.9615, 0.9677], ["O", 0.0358, 0.0306, 0.9587], ["Al", 0.0089, 0.3577, 0.6491], ["O", 0.5343, 0.751, 0.9242], ["O", 0.7935, 0.4991, 0.7814], ["O", 0.0922, 0.7802, 0.7584]]}, "definitions": "The barrier for holes is the channel's valence edge less the insulator's, and that for electrons is the insulator's conduction edge less the channel's. By our own rule, the glass's valence edge passes over one filled level for every 20 anions, which in oxides usually puts it 0.2 to 0.7 eV under the highest, and with nitrogen can put it further. Its conduction edge passes over up to as many empty levels that are spread over fewer than ten atoms.", "run_times": ["r²SCAN and HSE06 on the channel's crystal (4 atoms): 11 s on 16 vCPUs (Intel Xeon).", "melt, quench and vibrations of the glass with PET-MAD, 6 runs (125 atoms): 1,975 to 2,068 s each on 4 vCPUs (AMD EPYC).", "r²SCAN relaxation of the glass in the DFT code, 6 runs (125 atoms): 173 to 475 s each on 16 vCPUs (AMD EPYC, Intel Xeon).", "levels of the glass in the DFT code, once with HSE06 and twice with dielectric-dependent PBE0, 6 runs (125 atoms): 209 to 806 s each on 16 vCPUs (AMD EPYC).", "melt and quench of the insulator on the channel with PET-MAD, 10 runs (312 atoms): 1,537 to 1,995 s each on 16 vCPUs (AMD EPYC).", "r²SCAN relaxation of the stack in the DFT code, 10 runs (402 atoms): 448 to 1,365 s each on 16 vCPUs (AMD EPYC, Intel Xeon)."]}